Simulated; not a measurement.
{"formula": "Ti3NiIr2Ga3", "space_group": "P-62m", "property": "relaxed structure and formation energy", "method": {"name": "r²SCAN", "program": "dft", "known_error": "On alloys and other crystals with few anions or none in our tests, it missed measured formation enthalpies by 0.05 eV per atom and volumes by 1.5% on average. Its competing phases and elements may have used any of our builds. Put on one zero, their energies agreed within 0.13 meV per atom in nine of ten, but about one magnetic run in fifty ended in another state."}, "notes": ["A learned potential took the relaxation's first steps, and DFT finished it. No distortion of lower symmetry was looked for, except any that an order of spins or orbitals brings, so the crystal may be unstable against one.", "The values with spin–orbit coupling rest on a further run, with no atom moved. All the others leave it out.", "The hull is built from a list of measured and predicted phases of these elements, in the same method. Most of those were relaxed by a learned potential and then loosely by DFT, which in a few left the potential's cell as it was.", "In our tests the cohesive energies of 22 transition metals missed by 0.4 eV per atom on average, and a compound carries its elements' errors in proportion.", "The states at the Fermi level are averaged over about 0.1 eV.", "Our list of phases has no other structure of this formula, so none was compared."], "structure": {"cell": {"a": 7.101, "c": 2.997}, "sites": [["Ti", "3f", 0.3848, 0, 0], ["Ni", "1a", 0, 0, 0], ["Ir", "2d", "1/3", "2/3", 0.5], ["Ga", "3g", 0.7304, 0, 0.5]], "relaxed_in": "r²SCAN", "before_relaxation": {"source": "a calculated one from the Open Quantum Materials Database", "space_group": "P-62m", "cell": {"a": 7.151, "c": 3.004}, "sites": [["Ti", "3f", 0.3859, 0, 0], ["Ni", "1a", 0, 0, 0], ["Ir", "2d", "1/3", "2/3", 0.5], ["Ga", "3g", 0.7298, 0, 0.5]]}}, "values": {"formation_energy_eV_per_atom": -0.806, "energy_above_hull_meV_per_atom": 0, "cohesive_energy_eV_per_atom": 5.41, "band_gap_eV": 0.0, "states_at_fermi_level_per_eV_per_atom": 0.17, "unenhanced_sommerfeld_coefficient_mJ_per_K2_per_mol_of_atoms": 0.41, "density_g_per_cm3": 10.1, "volume_Å3_per_atom": 14.54, "magnetic_order": "none", "formation_energy_with_spin_orbit_eV_per_atom": -0.804, "band_gap_with_spin_orbit_eV": 0.0, "states_at_fermi_level_with_spin_orbit_per_eV_per_atom": 0.18, "dimensions_of_bonding": 3, "is_polar": false, "nearest_neighbours_Å": {"Ni–Ga": 2.43, "Ir–Ga": 2.62, "Ti–Ir": 2.67}, "neighbours": {"Ti": "4 Ir at 2.67 Å, 1 Ni at 2.73 Å, 6 Ga (4 at 2.85 and 2 at 2.88 Å) and 2 Ti at 3.00 Å", "Ni": "6 Ga at 2.43 Å and 3 Ti at 2.73 Å", "Ir": "3 Ga at 2.62 Å, 6 Ti at 2.67 Å and 2 Ir at 3.00 Å", "Ga": "2 Ni at 2.43 Å, 2 Ir at 2.62 Å, 6 Ti (4 at 2.85 and 2 at 2.88 Å) and 2 Ga at 3.00 Å"}, "shortest_distances_of_other_pairs_Å": {"Ni–Ni": 3.0}, "lowest_mixture_of_other_formulas": [{"formula": "TiIrGa", "space_group": "P-62m", "share_of_atoms": 0.667, "formation_energy_eV_per_atom": -0.865, "structure_is_from": "Alexandria"}, {"formula": "TiNiGa", "space_group": "P-62m", "share_of_atoms": 0.333, "formation_energy_eV_per_atom": -0.58, "structure_is_from": "the Materials Project"}], "energy_above_that_mixture_meV_per_atom": -36}, "notes_on_the_results": {"notes": ["The formation energy is relative to ω-Ti (lower in r²SCAN than its usual form), ferromagnetic fcc Ni, fcc Ir and α-Ga.", "The relaxed crystal is itself among the listed phases, one from OQMD.", "No lower state came from starting with parallel spins."]}, "run_times": {"relaxation_and_ground_state": ["The learned potential PET-OMat, first guess at the structure, which DFT may not use (9 atoms): 7 s on 4 vCPUs (AMD EPYC).", "r²SCAN single point, 5 runs (9 atoms): from 11 s (300 k-points, light settings) to 20 s (833 k-points) on 4 vCPUs (AMD EPYC), summing to 83 s.", "r²SCAN relaxation (9 atoms, 324 k-points, 5 steps): 22 s on 4 vCPUs (AMD EPYC).", "r²SCAN single point with band energies (9 atoms, 468 k-points, bands at 176 k-points): 12 s on 16 vCPUs (AMD EPYC).", "r²SCAN single point with density of states (9 atoms, 160 k-points, 1,280-point k-mesh for the density of states): 19 s on 4 vCPUs (AMD EPYC).", "r²SCAN+SOC single point with density of states (9 atoms, 160 k-points, 1,280-point k-mesh for the density of states): 24 s on 16 vCPUs (AMD EPYC).", "Together these used 18 vCPU-minutes."]}}